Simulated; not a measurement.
{"formula": "C12H13NO5", "space_group": "P-1", "property": "Bader charges", "method": {"name": "r²SCAN+rVV10, with Bader's analysis of the density", "program": "our DFT code", "known_error": "In our tests on over 100 crystals, our DFT code's and VASP's mean charges of an element differed by 0.01 e in the median, and by about 0.3 e at most, in perchlorates, where our DFT code's match a calculation with all the electrons."}, "notes": ["Sites are numbered by element in the order of the structure's list, and are given only where an element's atoms differ by 0.05 e or more.", "A Bader charge is not an oxidation state: in a salt it's usually smaller, and in an alloy it also counts how the atoms share the space.", "Our own script averages the atoms' charges, and gives any maximum of the density on a bond between two like atoms of a non-metal or metalloid to those atoms.", "The remaining notes are on the crystal's structure and ground state.", "In a crystal of molecules, the gap in r²SCAN+rVV10 was typically 35 to 45% narrower than by G₀W₀ in our tests."], "structure": {"cell": {"a": 8.214, "b": 8.511, "c": 8.745, "alpha": 67.7, "beta": 78.88, "gamma": 82.22}, "sites": [["C", "2i", 0.0069, 0.272, 0.1215], ["C", "2i", 0.0195, 0.3043, 0.3837], ["C", "2i", 0.0419, 0.6425, 0.7661], ["C", "2i", 0.1182, 0.1295, 0.1557], ["C", "2i", 0.1325, 0.1615, 0.4209], ["C", "2i", 0.1774, 0.0789, 0.306], ["C", "2i", 0.2098, 0.1081, 0.7092], ["C", "2i", 0.2197, 0.0652, 0.5589], ["C", "2i", 0.269, 0.6438, 0.1993], ["C", "2i", 0.3085, 0.9334, 0.5187], ["C", "2i", 0.4154, 0.7843, 0.6077], ["C", "2i", 0.4319, 0.3128, 0.8874], ["H", "2i", 0.0178, 0.6293, 0.5302], ["H", "2i", 0.0422, 0.6829, 0.9951], ["H", "2i", 0.1291, 0.5319, 0.797], ["H", "2i", 0.1564, 0.064, 0.0686], ["H", "2i", 0.1722, 0.6077, 0.3075], ["H", "2i", 0.242, 0.7745, 0.1184], ["H", "2i", 0.2753, 0.5588, 0.1311], ["H", "2i", 0.3187, 0.3172, 0.8383], ["H", "2i", 0.3577, 0.9048, 0.7978], ["H", "2i", 0.4173, 0.3947, 0.9597], ["H", "2i", 0.4261, 0.6945, 0.3337], ["H", "2i", 0.46, 0.5025, 0.3294], ["H", "2i", 0.4632, 0.1824, 0.9663], ["O", "2i", 0.1252, 0.2333, 0.7229], ["O", "2i", 0.2849, 0.9409, 0.3656], ["O", "2i", 0.2957, 0.0077, 0.8273], ["O", "2i", 0.4397, 0.7659, 0.7519], ["O", "2i", 0.4737, 0.6834, 0.5335], ["N", "2i", 0.4312, 0.6293, 0.254]], "relaxed_in": "r²SCAN+rVV10", "starting_structure": "a measured one from the Crystallography Open Database"}, "values": {"mean_charges_e": {"C": 0.41, "H": 0.18, "O": -1.23, "N": -1.15}, "charges_of_unlike_sites_e": {"C1": -0.03, "C2": -0.01, "C3": -0.03, "C4": 0.01, "C5": 0.01, "C6": 0.43, "C7": 1.71, "C8": 0.03, "C9": 0.29, "C10": 0.44, "C11": 1.78, "C12": 0.28, "H1": 0.07, "H2": 0.07, "H3": 0.06, "H4": 0.11, "H5": 0.07, "H6": 0.07, "H7": 0.05, "H8": 0.09, "H9": 0.65, "H10": 0.06, "H11": 0.51, "H12": 0.52, "H13": 0.06, "O1": -1.24, "O2": -1.15, "O3": -1.25, "O4": -1.25, "O5": -1.26}, "mean_basin_volumes_Å3": {"C": 9.0, "H": 5.4, "O": 16.9, "N": 11.0}}, "ground_state": {"method": "r²SCAN+rVV10", "program": "our DFT code", "energy_above_hull_meV_per_atom": 178, "magnetic_order": "none"}, "run_times": {"this_property": ["Our DFT code, r²SCAN+rVV10 single point with Bader charges (62 atoms, 80 k-points): 45 s on 16 vCPUs (Intel Xeon)."]}}